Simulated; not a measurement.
{"formula": "MgHgS2", "space_group": "Pmc2_1", "property": "lattice thermal conductivity", "of": {"temperature_K": 300}, "method": {"name": "the phonons' Boltzmann equation with three-phonon, four-phonon and isotope scattering, and wave-like tunnelling between branches, on forces from r²SCAN", "program": "The DFT code, phono3py 4.13 and FourPhonon 1.3, with our own scripts for the force constants", "known_error": "In our test of r²SCAN near 300 K on 44 crystals that are bonded in three dimensions, it lay typically 13% above single crystals' measured values and 50% above polycrystals', and one in ten was off by a factor of 2."}, "notes": ["Mg and Hg are ordered here on sites with like surroundings, over which a real sample may mix them at random. The conductivity is the ordered model's. Scattering by disorder is left out, so the disordered alloy's may be several times lower, above all where it mixes unlike masses.", "The conductivity is a mean over directions, for the perfect lattice as it is at 0 K, whether or not that survives to this temperature.", "The force constants were fitted to the forces in 178 randomly displaced supercells, with Born charges found by perturbation theory with r²SCAN.", "The strongest bonds set the cubic forces' share, which says little of a loosely held atom.", "The carriers' medians are weighted by the heat that each mode carries, and that of the free path needn't be the product of the other two. These medians follow whichever modes still carry the heat, so more scattering can raise them.", "The carriers' speed along a direction is only its part that way, and the figures that name no direction are of the mean.", "Branches are counted from the lowest at each wavevector.", "The phonons' mesh has 1,377 wavevectors, and a listed mode's share of the heat is that of all its equivalent wavevectors together. The modes nearest Γ also stand for the longer waves that the mesh misses, so their shares, and those of the lowest frequencies, depend on the mesh. The four-phonon rates are sampled at random, so the lifetime and share of a mode that is scattered mostly that way can be far off.", "Tunnelling between branches is in the conductivity, and is left out of the shares of the heat and of the medians.", "Wavevectors q are in the reciprocal axes of the conventional cell.", "The values leave out spin–orbit coupling.", "The remaining notes are on the crystal's structure and ground state.", "The gap in r²SCAN is typically 20 to 30% too narrow, by our tests."], "values": {"conductivity_W_per_m_K": 1.7, "conductivity_by_axis_W_per_m_K": {"a": 2.8, "b": 0.92, "c": 1.3}, "isotopically_pure_conductivity_W_per_m_K": 1.7, "conductivity_in_100_nm_grains_W_per_m_K": 1.3, "conductivity_by_axis_within_one_100_nm_grain_W_per_m_K": {"a": 2.4, "b": 0.66, "c": 0.96}, "frequency_below_which_heat_is_carried_in_100_nm_grains_cm-1": {"50%": 96, "90%": 192}, "percent_of_heat_by_the_lowest_three_branches_in_100_nm_grains": 24, "lattice_thermal_diffusivity_mm2_per_s": 1.1, "isochoric_heat_capacity_MJ_per_m3_K": 1.55, "heat_carriers": {"median_free_path_nm": 8.7, "median_speed_km_per_s": 1.8, "median_lifetime_ps": 4.2, "percent_of_heat_capacity_that_carries_half_the_heat": 2.4}, "heat_carriers_along_the_best_direction": {"median_speed_km_per_s": 2.1, "median_lifetime_ps": 3.1, "percent_of_heat_capacity_that_carries_half_the_heat": 2.1}, "heat_carriers_along_the_worst_direction": {"median_speed_km_per_s": 1.1, "median_lifetime_ps": 14, "percent_of_heat_capacity_that_carries_half_the_heat": 0.23}, "frequency_below_which_heat_is_carried_cm-1": {"50%": 57, "90%": 172}, "percent_of_heat_by_frequency_cm-1": {"0 to 50": 48, "50 to 100": 16, "100 to 150": 21, "150 to 200": 8, "200 to 250": 1, "250 to 300": 1, "over 300": 5}, "percent_of_heat_by_branch": {"1": 15, "2": 16, "3": 6, "4": 7, "5": 5, "6": 2, "7 to 24": 49}, "modes_that_carry_the_most_heat": [{"branch": 2, "at": "q = (1/17, 0, 0)", "equivalent_wavevectors": 2, "frequency_cm-1": 9, "speed_km_per_s": 1.8, "lifetime_ps": 210, "percent_of_heat": 2.2}, {"branch": 3, "at": "q = (1/17, 0, 0)", "equivalent_wavevectors": 2, "frequency_cm-1": 18, "speed_km_per_s": 3.5, "lifetime_ps": 52, "percent_of_heat": 2.0}, {"branch": 1, "at": "q = (0, 0, 1/9)", "equivalent_wavevectors": 2, "frequency_cm-1": 9, "speed_km_per_s": 1.5, "lifetime_ps": 220, "percent_of_heat": 1.9}, {"branch": 2, "at": "q = (0, 1/9, 1/9)", "equivalent_wavevectors": 4, "frequency_cm-1": 15, "speed_km_per_s": 2.2, "lifetime_ps": 57, "percent_of_heat": 1.8}, {"branch": 2, "at": "q = (0, 0, 1/9)", "equivalent_wavevectors": 2, "frequency_cm-1": 9, "speed_km_per_s": 1.6, "lifetime_ps": 150, "percent_of_heat": 1.6}, {"branch": 1, "at": "q = (1/17, 0, 0)", "equivalent_wavevectors": 2, "frequency_cm-1": 9, "speed_km_per_s": 1.8, "lifetime_ps": 150, "percent_of_heat": 1.6}, {"branch": 2, "at": "q = (0, 1/9, 0)", "equivalent_wavevectors": 2, "frequency_cm-1": 10, "speed_km_per_s": 1.8, "lifetime_ps": 120, "percent_of_heat": 1.6}, {"branch": 1, "at": "q = (1/17, 0, 1/9)", "equivalent_wavevectors": 4, "frequency_cm-1": 12, "speed_km_per_s": 1.7, "lifetime_ps": 84, "percent_of_heat": 1.5}], "heat_capacity_weighted_anharmonic_linewidth_percent_of_frequency": 3.6, "cubic_forces_at_classical_thermal_displacements_percent_of_harmonic": 26, "four_phonon_percent_of_heat_carrying_phonons_scattering": 28, "tunnelling_percent_of_conductivity": 7}, "structure": {"cell": {"a": 4.113, "b": 7.057, "c": 6.689}, "sites": [["Mg", "2a", 0, 0.1691, 0], ["Hg", "2b", 0.5, 0.3271, 0.4958], ["S", "2a", 0, 0.1538, 0.6341], ["S", "2b", 0.5, 0.3259, 0.1121]], "relaxed_in": "r²SCAN", "starting_structure": "a calculated one from the Alexandria database"}, "ground_state": {"method": "r²SCAN", "program": "dft", "energy_above_hull_meV_per_atom": 35, "magnetic_order": "none"}, "notes_on_the_results": {"notes": ["The conductivity would be 52% higher without four-phonon scattering, and 1% lower in the relaxation-time approximation.", "Our own correction for the longest sound waves, which phono3py's mesh samples poorly, gives 9% of the conductivity.", "The grains' walls are taken to scatter every phonon. The conductivity in grains includes 0.12 W/(m K) of tunnelling, which was calculated again with the walls' scattering added to the modes' widths. The values by axis within one grain include tunnelling.", "Tunnelling isn't calculated again for the mean values without four-phonon scattering and with one isotope of each element, but is held at 0.11 W/(m K).", "By the fitted force constants, the lowest optical mode at Γ is 24 cm⁻¹, moving the atoms mostly along a, with 93% of its kinetic energy on Hg; and the lowest mode of the waves that double the cell, at q = (0, 1/2, 0), is 23 cm⁻¹, moving the atoms mostly along a, with 89% of its kinetic energy on Hg. Under 40 cm⁻¹ the fit can be off by tens of cm⁻¹, and can hide a weak instability. A mode can be low because its atoms are heavy, so these shares needn't show which atom is held most loosely.", "A separate calculation of its harmonic spectrum, by frozen waves, found no imaginary mode at its own wavevectors."]}, "run_times": {"this_property": ["Drawing of randomly displaced supercells: 2 s on 4 vCPUs (Intel Xeon).", "r²SCAN single point, 114 runs: from 8 s (32 atoms, 12 k-points) to 26 s (40 atoms, 3×3×3 k-mesh) on 16 vCPUs, summing to 20 min.", "r²SCAN single point, 68 runs: from 12 s (24 atoms, 12 k-points) to 27 s (40 atoms, 6 k-points) on 4 vCPUs (AMD EPYC), summing to 20 min.", "r²SCAN DFPT permittivity and Born charges with their ground state (8 atoms, 90 k-points, further k-points of its own for the field's response): 30 s on 16 vCPUs (AMD EPYC).", "phono3py and FourPhonon, phonon Boltzmann transport with three-phonon scattering and randomly sampled four-phonon processes, after a fit of force constants to given forces (8 atoms, 1,377 three-phonon q-points): 3.9 min on 16 vCPUs (AMD EPYC).", "Together these used 7.9 vCPU-hours."]}}